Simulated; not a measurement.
{"formula": "Cs4HSeCl", "space_group": "I4mm", "property": "effective masses", "method": {"name": "r²SCAN+rVV10 without spin–orbit coupling or phonons, as the bare bands' conductivity masses, averaged over each edge's carriers at 300 K", "program": "The DFT code and BoltzTraP2 26.3.1", "known_error": "In our tests against HSE06 with spin–orbit coupling, r²SCAN's mean masses were 8% off for the electrons of 12 semiconductors and 13% off for the holes of nine, which were mostly too light."}, "notes": ["A carrier's mass is the harmonic mean over directions.", "The distance to the next band is the least at one k-point, among the states within 0.1 eV of the edge.", "Values are capped at 50 mₑ. A heavier mass is only rough, and the interpolation's noise can make it far too light.", "Coordinates of k are in the reciprocal axes of the conventional cell.", "The remaining notes are on the crystal's structure and ground state.", "The gap in r²SCAN+rVV10 is typically 20 to 30% too narrow, by our tests."], "caution": "Some of these results are doubtful; see the notes after them.", "values": {"electron_mass_mₑ": 0.45, "electron_masses_by_direction_mₑ": {"in the ab plane": 0.38, "along c": 0.69}, "electron_density_of_states_mass_mₑ": 0.45, "effective_density_of_conduction_states_at_300_K_per_cm3": 7.7e+18, "conduction_bottom_at": "Γ", "distance_to_the_next_conduction_band_eV": 0.55, "hole_mass_mₑ": 2.3, "hole_masses_by_direction_mₑ": {"in the ab plane": 1.5, "along c": "over 50"}, "hole_density_of_states_mass_mₑ": 3.4, "effective_density_of_valence_states_at_300_K_per_cm3": 1.6e+20, "valence_top_at": "zone-boundary point k = (0.5, 0.5, 0.5)", "distance_to_the_next_valence_band_eV": 0.2}, "structure": {"cell": {"a": 5.423, "c": 18.711}, "sites": [["Cs", "2a", 0, 0, 0], ["Cs", "2a", 0, 0, 0.3579], ["Cs", "4b", 0, 0.5, 0.1689], ["H", "2a", 0, 0, 0.2046], ["Se", "2a", 0, 0, 0.5427], ["Cl", "2a", 0, 0, 0.8128]], "relaxed_in": "r²SCAN+rVV10", "starting_structure": "a calculated one from the Alexandria database"}, "ground_state": {"method": "r²SCAN+rVV10", "program": "dft", "energy_above_hull_meV_per_atom": 61, "magnetic_order": "none"}, "notes_on_the_results": {"notes": ["Holes, whose edge lies at the zone-boundary point k = (0.5, 0.5, 0.5): 1.51 mₑ in the ab plane and 3600 along c, with a harmonic mean of 2.27. Their density-of-states mass, with all bands and valleys, is 3.39 mₑ. At the edge's own wavevector, the next band lies 0.32 eV lower. Among the states within 0.1 eV of the edge, that vertical distance falls to about 0.20 eV.", "HSE06 puts the valence top at zone-boundary point k = (0.5, 0.5, 0), so the holes' masses may differ from these."]}, "run_times": {"this_property": ["r²SCAN+rVV10 single point with band energies, 3 runs (7 atoms, 36 k-points): from 8 s (bands at 1 k-point) to 15 s (bands at 30 k-points) on 4 vCPUs (Intel Xeon), summing to 36 s.", "r²SCAN+rVV10 single point with band energies, 4 runs (7 atoms, 36 k-points): from 6 s (bands at 97 k-points) to 22 s (bands at 320 k-points) on 16 vCPUs, summing to 43 s.", "BoltzTraP2, band interpolation and Boltzmann transport (7 atoms, 6 bands, 254 irreducible k-points): 12 s on 4 vCPUs (Intel Xeon).", "Together these used 15 vCPU-minutes."]}}